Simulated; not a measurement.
{"material": "amorphous Ta₅₈Pb₃₆Nb₆ oxide", "nominal_atomic_percent": {"Nb": 2.03, "O": 66.22, "Pb": 12.16, "Ta": 19.59}, "how_its_cells_were_made": "The learned potential PET-MAD-S 1.6 cooled 6 melts of about 102 atoms (starting temperature 4200 to 4500 K) at 91 to 99 K/ps, with its pressure corrected to DFT's, to 45% of their starting temperature, and then to 300 K in a few ps. VASP, in r²SCAN+rVV10 without spin, then relaxed each glass's atoms and volume at 0 K. Springs kept the hot anions from pairing. So fast a quench leaves more disorder than a real glass has, and the composition may really crystallise or unmix.", "cell": "Number 4 of 6. One cell's values scatter about the glass's.", "atoms_in_the_cell": {"Nb": 2, "O": 67, "Pb": 12, "Ta": 20}, "structure": {"method": "A learned potential's quench, last relaxed in r²SCAN+rVV10 by our DFT code.", "cubic_cell_side_angstrom": 11.506, "positions_angstrom": {"Nb": [[2.24, 3.8, 2.56], [1.2, 5.68, 0.17]], "O": [[8.4, 3.84, 9.41], [1.46, 3.09, 7.27], [5.67, 6.43, 8.11], [1.76, 5.71, 9.77], [3.76, 2.39, 10.45], [0.66, 6.96, 7.05], [0.82, 1.0, 5.53], [6.41, 3.87, 7.45], [5.92, 2.5, 0.63], [2.75, 4.43, 0.45], [3.28, 5.47, 3.27], [3.14, 5.6, 7.21], [8.29, 3.94, 5.44], [3.45, 1.17, 6.3], [11.2, 2.52, 9.95], [10.38, 2.58, 6.88], [9.56, 9.58, 2.31], [6.68, 10.52, 1.35], [8.32, 5.85, 7.55], [4.22, 10.6, 5.19], [5.43, 0.05, 10.53], [4.08, 3.28, 2.24], [0.99, 5.19, 2.13], [11.5, 11.44, 2.42], [7.63, 6.4, 10.27], [0.56, 7.53, 0.14], [5.5, 1.31, 8.01], [5.16, 5.19, 5.37], [1.92, 9.78, 1.45], [9.58, 6.61, 5.3], [3.73, 0.44, 1.17], [5.63, 4.36, 10.11], [7.72, 10.31, 8.85], [11.02, 8.06, 3.46], [5.85, 1.95, 5.42], [6.93, 11.08, 5.85], [7.92, 8.51, 4.1], [9.38, 5.59, 2.94], [1.81, 3.45, 4.35], [6.4, 3.87, 3.56], [3.56, 7.97, 7.76], [9.92, 7.87, 8.14], [1.8, 8.46, 9.38], [1.34, 9.86, 4.45], [11.28, 4.86, 5.68], [5.48, 5.27, 1.13], [10.05, 10.55, 4.98], [3.59, 7.57, 5.06], [4.81, 10.25, 7.8], [3.47, 9.87, 10.5], [8.43, 7.37, 1.37], [6.03, 6.78, 3.24], [10.78, 10.44, 9.38], [10.67, 4.94, 8.34], [9.04, 0.65, 0.01], [9.13, 1.27, 8.79], [8.68, 9.72, 11.2], [1.99, 10.3, 7.01], [6.0, 8.08, 5.98], [3.15, 7.28, 0.42], [1.35, 2.27, 1.74], [10.54, 3.01, 4.08], [11.13, 4.87, 11.4], [1.63, 0.42, 11.32], [2.8, 0.23, 8.97], [2.64, 0.55, 3.46], [8.37, 0.67, 2.79]], "Pb": [[5.52, 1.26, 2.51], [8.01, 9.11, 6.55], [6.79, 1.89, 9.77], [9.71, 7.72, 10.53], [5.57, 8.93, 3.82], [10.7, 2.61, 0.68], [6.28, 9.43, 10.61], [0.57, 0.56, 8.27], [1.58, 6.78, 4.46], [8.76, 0.97, 5.02], [3.65, 3.06, 7.9], [7.86, 5.27, 0.74]], "Ta": [[2.45, 11.36, 5.21], [8.46, 10.92, 1.43], [5.15, 5.23, 3.05], [7.0, 5.35, 8.8], [5.28, 0.24, 6.52], [2.16, 8.66, 11.43], [1.79, 0.26, 1.7], [3.63, 0.51, 10.73], [9.76, 4.65, 4.51], [9.14, 11.11, 9.78], [9.14, 7.62, 3.08], [10.18, 6.37, 7.15], [2.05, 6.74, 8.24], [4.65, 3.78, 0.12], [3.11, 9.83, 8.42], [0.51, 2.88, 5.73], [10.01, 3.15, 8.68], [11.14, 10.0, 3.64], [6.41, 3.7, 5.58], [4.66, 6.87, 6.42]]}}, "density": {"method": "The volume that VASP's r²SCAN+rVV10 gave after the learned potential's quench.", "known_error": "It was 4% from the measured density (root mean square) in 45 oxide glasses and dense films.", "g_per_cm3": 8.03}, "thermal_conductivity": {"method": "Calculated by the harmonic theory of Allen and Feldman, in r²SCAN+rVV10 without spin, by our plane-wave PAW DFT code. That relaxed the cell's atoms again at its volume, to 0.003 eV/Å, and found its force constants by perturbation theory, at 500 eV and Γ. They were interpolated to 4×4×4 wavevectors, with the long-ranged forces of the Born charges. A mode's diffusivity sums its couplings to the others by the heat flux, and we gave that sum's delta function a Gaussian's standard deviation of 0.93 meV, which is four spacings of the lower half of the modes. The modes have Bose–Einstein statistics, and the structure is frozen at every temperature. Anharmonicity, the long free paths of sound waves, any electrons' heat and a film's interfaces are left out.", "known_error": "It usually reads low, and it failed its check on films. For about 55 bulk oxide glasses at room temperature, it gave a median 0.8 of the measured value, and 0.65 to 1.1 for eight in ten. About a quarter of those were measured as diffusivities, which we multiplied by our own heat capacities. For 19 oxide and nitride films the median was 0.8 too, but that range was 0.5 to 1.6, and it predicted the changes between one laboratory's films no better than assuming none. In–Zn and In–Ga–Zn oxides read 0.45 to 0.75, and no oxide of Hf or Zr could be checked. Other temperatures are nearly unchecked, and the cold values can be much lower still, as Si₃N₄'s was at 100 K.", "cautions": ["Some of these results are doubtful; see the notes after them."], "at_300_k_w_per_m_k": 0.549, "along_x_y_and_z_at_300_k_w_per_m_k": [0.549, 0.548, 0.551], "by_temperature_w_per_m_k": {"100 K": 0.298, "150 K": 0.393, "200 K": 0.462, "250 K": 0.513, "300 K": 0.549, "400 K": 0.597, "500 K": 0.624, "600 K": 0.64}, "notes_on_the_results": {"cautions": ["In this cell, some interpolated modes away from Γ are imaginary, and are left out."]}}, "dielectric_response": {"method": "Perturbation theory in r²SCAN+rVV10 by our DFT code, on a shifted 2×2×2 mesh, with the ions' part from the harmonic modes at Γ. One soft mode can dominate that part in a cell.", "known_error": "These weren't themselves checked against measurements. In 356 oxide cells both constants were a median 2% above those of a method in VASP, whose static constant erred by about 25% against measured oxides. That one was 1.6 to 1.8 times too high for five of nine films with much La or Zr, and only 0.4 to 0.6 of the four highest measured constants, those of Nb₂O₅, SrTa₂O₆, LaLuO₃ and a bismuth borate.", "electronic_dielectric_constant": 4.52, "static_dielectric_constant": 22.6, "mean_born_charges_e": {"Nb": 6.11, "O": -2.51, "Pb": 3.32, "Ta": 5.81}}, "run_times": ["r²SCAN+rVV10 relaxation, perturbation theory with a field and Allen–Feldman sums in our DFT code (101 atoms): 812 s on 16 vCPUs (AMD EPYC)."]}